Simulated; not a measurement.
{"formula": "Pd6Pt3Ga", "space_group": "P2_1/m", "property": "relaxed structure and formation energy", "method": {"name": "r²SCAN", "program": "dft", "known_error": "On alloys and other crystals with few anions or none in our tests, it missed measured formation enthalpies by 0.05 eV per atom and volumes by 1.5% on average. Its competing phases and elements may have used any of our builds. Put on one zero, their energies agreed within 0.13 meV per atom in nine of ten, but about one magnetic run in fifty ended in another state."}, "notes": ["A learned potential took the relaxation's first steps, and DFT finished it. No distortion of lower symmetry was looked for, except any that an order of spins or orbitals brings, so the crystal may be unstable against one.", "The values with spin–orbit coupling rest on a further run, with no atom moved. All the others leave it out.", "The hull is built from a list of measured and predicted phases of these elements, in the same method. Most of those were relaxed by a learned potential and then loosely by DFT, which in a few left the potential's cell as it was.", "In our tests the cohesive energies of 22 transition metals missed by 0.4 eV per atom on average, and a compound carries its elements' errors in proportion.", "The states at the Fermi level are averaged over about 0.1 eV.", "A label such as Pd1 counts that element's sites, in the structure's order.", "The formation energy is relative to fcc Pd (ferromagnetic in r²SCAN, unlike the real metal; the moments lower that metal by about 10 meV per Pd atom), fcc Pt and α-Ga.", "Our list of phases has no other structure of this formula, so none was compared."], "structure": {"cell": {"a": 8.618, "b": 3.933, "c": 8.79, "beta": 92.39}, "sites": [["Pd", "2e", 0.0461, 0.25, 0.3936], ["Pd", "2e", 0.1561, 0.25, 0.6898], ["Pd", "2e", 0.2296, 0.25, 0.9929], ["Pd", "2e", 0.4504, 0.25, 0.5978], ["Pd", "2e", 0.6516, 0.25, 0.2009], ["Pd", "2e", 0.8739, 0.25, 0.8227], ["Pt", "2e", 0.3446, 0.25, 0.2921], ["Pt", "2e", 0.5526, 0.25, 0.9007], ["Pt", "2e", 0.7502, 0.25, 0.5133], ["Ga", "2e", 0.9359, 0.25, 0.1195]], "relaxed_in": "r²SCAN", "before_relaxation": {"source": "a calculated one from the Alexandria database", "space_group": "P2_1/m", "cell": {"a": 8.707, "b": 3.972, "c": 8.855, "beta": 92.08}, "sites": [["Pd", "2e", 0.0461, 0.25, 0.3942], ["Pd", "2e", 0.1566, 0.25, 0.6902], ["Pd", "2e", 0.2309, 0.25, 0.9935], ["Pd", "2e", 0.4511, 0.25, 0.5981], ["Pd", "2e", 0.6502, 0.25, 0.2008], ["Pd", "2e", 0.8727, 0.25, 0.8214], ["Pt", "2e", 0.3442, 0.25, 0.2928], ["Pt", "2e", 0.5529, 0.25, 0.9007], ["Pt", "2e", 0.7505, 0.25, 0.5123], ["Ga", "2e", 0.9359, 0.25, 0.1195]]}}, "values": {"formation_energy_eV_per_atom": -0.212, "energy_above_hull_meV_per_atom": 14, "cohesive_energy_eV_per_atom": 4.66, "band_gap_eV": 0.0, "states_at_fermi_level_per_eV_per_atom": 1.1, "unenhanced_sommerfeld_coefficient_mJ_per_K2_per_mol_of_atoms": 2.6, "density_g_per_cm3": 14.43, "volume_Å3_per_atom": 14.88, "magnetic_order": "none", "formation_energy_with_spin_orbit_eV_per_atom": -0.213, "band_gap_with_spin_orbit_eV": 0.0, "states_at_fermi_level_with_spin_orbit_per_eV_per_atom": 1.03, "dimensions_of_bonding": 3, "is_polar": false, "nearest_neighbours_Å": {"Pd–Ga": 2.55, "Pd–Pd": 2.69, "Pd–Pt": 2.72, "Pt–Pt": 2.75}, "neighbours": {"Pd1": "1 Ga at 2.55 Å, 7 Pd at 2.71 to 2.85 Å and 4 Pt (2 at 2.74, 1 at 2.76 and 1 at 2.80 Å) [cuboctahedron]", "Pd2": "8 Pd at 2.69 to 2.74 Å, 2 Ga at 2.72 Å and 2 Pt at 2.80 Å [cuboctahedron]", "Pd3": "3 Ga (2 at 2.60 and 1 at 2.81 Å), 5 Pd (1 at 2.71, 2 at 2.72 and 2 at 2.82 Å) and 4 Pt (1 at 2.77, 2 at 2.85 and 1 at 2.93 Å)", "Pd4": "5 Pd (1 at 2.69, 2 at 2.77 and 2 at 2.81 Å) and 7 Pt at 2.72 to 2.80 Å [cuboctahedron]", "Pd5": "1 Ga at 2.58 Å, 6 Pd (2 at 2.72, 2 at 2.81 and 2 at 2.82 Å) and 5 Pt at 2.74 to 2.84 Å [cuboctahedron]", "Pd6": "3 Ga (2 at 2.60 and 1 at 2.64 Å), 5 Pd (2 at 2.72, 1 at 2.74 and 2 at 2.84 Å) and 4 Pt at 2.88 Å [cuboctahedron]", "Pt1": "4 Pt (2 at 2.75 and 2 at 2.77 Å) and 8 Pd at 2.76 to 2.88 Å [cuboctahedron]", "Pt2": "8 Pd at 2.74 to 2.93 Å and 4 Pt (2 at 2.77 and 2 at 2.81 Å) [cuboctahedron]", "Pt3": "10 Pd at 2.72 to 2.88 Å and 2 Pt at 2.75 Å [cuboctahedron]", "Ga": "10 Pd at 2.55 to 2.81 Å and 2 Ga at 3.11 Å [cuboctahedron]"}, "shortest_distances_of_other_pairs_Å": {"Pt–Ga": 3.75}, "lowest_mixture_of_other_formulas": [{"formula": "PdPt", "space_group": "R-3m", "share_of_atoms": 0.6, "formation_energy_eV_per_atom": -0.04, "structure_is_from": "the Materials Project"}, {"formula": "Pd13Ga5", "space_group": "C2/m", "share_of_atoms": 0.3, "formation_energy_eV_per_atom": -0.558, "structure_is_from": "the Materials Project"}, {"formula": "Pd5Ga", "space_group": "Pnma", "share_of_atoms": 0.1, "formation_energy_eV_per_atom": -0.351, "structure_is_by_analogy": true}], "energy_above_that_mixture_meV_per_atom": 14}, "notes_on_the_results": {"notes": ["The relaxed crystal is itself among the listed phases, one from Alexandria.", "No lower state came from starting with parallel or opposed spins."]}, "run_times": {"relaxation_and_ground_state": ["The learned potential PET-MAD, first guess at the structure, which DFT may not use (20 atoms): 13 s on 4 vCPUs (AMD EPYC).", "r²SCAN single point, 19 runs (20 atoms): from 28 s (108 k-points, light settings) to 6.2 min (108 k-points, spin-polarised, light settings) on 4 vCPUs, summing to 30 min.", "r²SCAN single point, 2 runs (40 atoms, spin-polarised, light settings): 4 s (54 k-points) and 5 s (60 k-points) on one H100 GPU.", "r²SCAN relaxation (20 atoms, 126 k-points, 5 steps): 66 s on 4 vCPUs (Intel Xeon 6975P-C).", "r²SCAN single point with band energies (20 atoms, 168 k-points, bands at 226 k-points): 73 s on 4 vCPUs (Intel Xeon 6975P-C).", "r²SCAN single point with density of states (20 atoms, 72 k-points, 576-point k-mesh for the density of states): 21 s on 16 vCPUs (AMD EPYC).", "r²SCAN+SOC single point with density of states (20 atoms, 72 k-points, 576-point k-mesh for the density of states): 5.0 min on 16 vCPUs (Intel Xeon).", "Together these used 3.6 vCPU-hours and 9 s of an H100."]}}